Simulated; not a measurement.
{"formula": "V0.75Mn0.25O2", "space_group": "Pnma", "property": "random alloy", "of": {"alloy": "V1-xMnxO2", "x": 0.25}, "method": {"name": "r²SCAN+U (U = 1.7 eV on Mn and 1 eV on V) on a special quasirandom cell of 60 atoms, at 0 K and without the entropy of mixing; the gap is HSE06's without spin–orbit coupling, from that cell's highest filled level to its lowest empty one", "program": "The DFT code, and icet 4.0 for the arrangement", "known_error": "In our tests on 44 magnetic insulators of 3d metals, HSE06 missed the measured gap, mostly an edge of absorption, by 0.7 eV on average, and was usually too wide."}, "notes": ["Those differ slightly, which adds to the error of any difference between the runs, and can by itself fail a check.", "The gap is that of one small arrangement, whose outermost levels may lie on a few atoms, so it can differ in a larger cell.", "HSE06 can hold up the moments of an open d shell, and open a false gap in a compound that is really a metal, or make a real gap far too wide.", "r²SCAN+U can choose the wrong magnetic order for an end member, or give one to a crystal that really has none.", "The distances are means over each shared site's 6 nearest atoms.", "The formation energy is relative to Mn's fitted energy, V's fitted energy and O₂'s fitted energy."], "caution": "Some of these results are doubtful; see the notes after them.", "values": {"band_gap_eV": 1.92, "mixing_energy_meV_per_atom": -13.8, "interaction_parameter_eV_per_shared_site": -0.22, "formation_energy_eV_per_atom": -2.259, "net_spin_moment_μB_per_atom": 0.5, "mean_sizes_of_spin_moments_in_atomic_spheres_μB": {"Mn": 2.78, "V": 0.81, "O": 0.05}, "density_g_per_cm3": 4.36, "volume_Å3_per_atom": 10.65, "volume_above_vegards_law_percent": 1.4, "mean_nearest_neighbour_distances_Å": {"V–O": 1.93, "Mn–O": 1.91}}, "structure": {"cell": {"a": 9.301, "b": 2.912, "c": 4.72}, "sites": [[{"V": 0.75, "Mn": 0.25}, "4c", 0.137, 0.25, 0.0384], ["O", "4c", 0.2732, 0.25, 0.3319], ["O", "4c", 0.4674, 0.25, 0.7047]], "relaxed_in": "r²SCAN+U", "starting_structure": "one between the relaxed VO2 and MnO2, both begun in the structure of VO2, which is a measured one from the Crystallography Open Database"}, "ground_state": {"method": "r²SCAN+U", "program": "dft", "energy_above_hull_meV_per_atom": 106}, "notes_on_the_results": {"notes": ["Among measured and predicted phases the hull is of MnV2O6 (C2/m) and VO2 (P2_1/c), and lies 120 meV per atom below the end members in this structure, from which the mixing energy is taken.", "The cell's spins were started in the ferromagnetic order that was found for VO2, with its ions' orbitals filled as in the end members. Another cell, which was started in MnO2's order, gave a mixing energy of −10.9 meV per atom, at x = 0.25. No other start was tried, so a lower state may exist, and a real alloy's spins may be disordered. The mixing energy is taken from each end member's own lowest state, which for MnO2 is antiferromagnetic.", "A U can give moments to a compound with one d electron that really has none, as it does the metal SrVO₃, and VO₂, whose ions really pair. An end member here has similarly small moments, so the alloy's values may share that doubt.", "The structure is the supercell's average, in VO2's symmetry, and the atoms lie up to 0.13 Å from its sites. A learned potential took the relaxation's first steps, and DFT finished it.", "Another structure of this formula, one from the Materials Project in space group Cm, lies 59 meV per atom below the crystal. That structure has a formation energy of −2.319 eV per atom and 11.5 Å³ per atom, and is listed with 12 atoms in its primitive cell. On its own mesh of k-points, that structure's gap is zero in r²SCAN+U (a full calculation may find another magnetic order, and a gap that differs by about 1 eV)."]}, "run_times": {"this_property": ["r²SCAN+U single point, 44 runs: from 5 s (12 atoms, 72 k-points, light settings) to 39 s (12 atoms, 216 k-points, spin-polarised, light settings) on 4 vCPUs (AMD EPYC), summing to 11 min.", "r²SCAN+U single point, 30 runs (spin-polarised): from 7 s (24 atoms, 80 k-points, light settings) to 41 s (12 atoms, 704 k-points) on 16 vCPUs, summing to 7.3 min.", "r²SCAN+U search for the lowest filling of the orbitals, 4 runs (12 atoms, 30 k-points, spin-polarised, light settings): 10 s to 2.8 min each on 4 vCPUs (AMD EPYC), summing to 3.8 min.", "r²SCAN+U relaxation, 6 runs (spin-polarised): from 12 s (12 atoms, 72 k-points, 8 steps) to 24 min (60 atoms, 72 k-points, 3 steps) on 16 vCPUs (AMD EPYC), summing to 26 min.", "r²SCAN+U relaxation, 2 runs (12 atoms, 72 k-points, spin-polarised): 18 s (7 steps) and 31 s (8 steps) on 4 vCPUs (AMD EPYC).", "r²SCAN+U single point with band energies, 8 runs (12 atoms, spin-polarised): from 11 s (324 k-points, bands at 6 k-points) to 32 s (704 k-points, bands at 484 k-points) on 16 vCPUs, summing to 2.6 min.", "The learned potential PET-OMat, first guess at the structure, which DFT may not use (12 atoms): 10 s on 4 vCPUs (AMD EPYC).", "The learned potential PET-OMat, relaxations of the shaken end members, with the choice of their supercell (60 atoms): 36 s on 4 vCPUs (AMD EPYC).", "icet and the learned potential PET-OMat, search for a special quasirandom structure, and its relaxation to start DFT from (60 atoms): 43 s on 4 vCPUs (AMD EPYC).", "r²SCAN+U relaxation, unconverged, 3 runs (60 atoms, 72 k-points, spin-polarised): from 24 min (6 steps) to 29 min (7 steps) on 16 vCPUs (AMD EPYC), summing to 78 min.", "r²SCAN+U single point (60 atoms, 175 k-points, spin-polarised): 41 min on 32 vCPUs (AMD EPYC).", "r²SCAN+U relaxation, with its SCF unconverged, 3 runs (60 atoms, 72 k-points, spin-polarised): 43 to 56 min each on 16 vCPUs (AMD EPYC), summing to 2.4 h.", "r²SCAN+U relaxation, unconverged, 3 runs (60 atoms, 72 k-points, spin-polarised, 6 steps): 76 min to 2.9 h each on 32 vCPUs, summing to 5.9 h.", "r²SCAN+U relaxation, unconverged, 2 runs (60 atoms, 72 k-points, spin-polarised, 6 steps): 80 min to 2.1 h each on 16 vCPUs (AMD EPYC).", "r²SCAN+U relaxation (60 atoms, 72 k-points, spin-polarised, 6 steps): 15 min on 16 vCPUs (AMD EPYC).", "r²SCAN+U single point (60 atoms, 175 k-points, spin-polarised): 28 min on 16 vCPUs (AMD EPYC).", "r²SCAN+U single point with band energies, 2 runs (60 atoms, 175 k-points, spin-polarised): 19 min (bands at 61 k-points) and 29 min (bands at 157 k-points) on 16 vCPUs (AMD EPYC).", "HSE06 single point with band energies (60 atoms, 12 k-points, bands at 5 k-points, spin-polarised): 3.5 min on 32 vCPUs (AMD EPYC).", "Together these used 364 vCPU-hours.", "Its runs, timed or not, include those on its pure end members."]}}